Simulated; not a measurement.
{"formula": "TlCuPdCl5", "space_group": "C2/c", "property": "magnetic ground state among collinear orders", "method": {"name": "r²SCAN+U+rVV10 (U = 3 eV on Cu)", "program": "dft", "known_error": "It can choose the wrong order, or give one to a crystal that really has none, and on three antiferromagnets of divalent Cu in our tests, r²SCAN with a U made the strongest coupling 1.3 to 1.9 times the measured one. Its competing phases and elements may have used any of our builds. Put on one zero, their energies agreed within 0.13 meV per atom in nine of ten, but about one magnetic run in fifty ended in another state."}, "notes": ["The values leave out spin–orbit coupling."], "caution": "Some of these results are doubtful; see the notes after them.", "structure": {"cell": {"a": 8.232, "b": 10.664, "c": 9.545, "beta": 111.82}, "sites": [["Tl", "4e", 0, 0.3423, 0.25], ["Cu", "4e", 0, 0.7027, 0.25], ["Pd", "4a", 0, 0, 0], ["Cl", "4e", 0, 0.0499, 0.25], ["Cl", "8f", 0.099, 0.206, 0.583], ["Cl", "8f", 0.206, 0.4221, 0.9326]], "relaxed_in": "r²SCAN+U+rVV10 (U = 3 eV on Cu)", "starting_structure": "a calculated one from the Alexandria database"}, "values": {"magnetic_order": "none", "kind_of_order_is_decided_in_this_method": true, "net_moment_μB_per_formula_unit": 0.0, "list_of_orders": [{"order": "spins opposed in all of the Pd–Pd pairs at 4.78 Å and none at 6.73 Å (0.2 μB on Pd)", "energy_meV_per_magnetic_atom": -2.3}, {"order": "no moments", "energy_meV_per_magnetic_atom": 0}]}, "ground_state": {"method": "r²SCAN+U+rVV10", "program": "dft", "energy_above_hull_meV_per_atom": 61}, "notes_on_the_results": {"notes": ["By their coarse meshes of k-points, the list's energies can be several meV off.", "This is the lowest state found from nine collinear starts. The list's distances and energies, per Pd, are from rougher runs with fewer k-points, on the structure relaxed from parallel spins. With the two compared states relaxed and with the full k-points, the lowest of them loses its moments.", "The crystal comes out as a metal with its U, which suits insulators: a U favours moments, and an order of charges or orbitals that would open a gap can be missed."]}}